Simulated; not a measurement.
{"step": "O3* → O2* + O*", "covered_by": "PhEt*, 2 in the cell, or 1.3 a nm²", "abbreviations": {"PhEt": "ethylbenzene, C8H10"}, "face": "Ru(0001)", "about": "Part of a network of reactions for the thermal atomic layer deposition of Ru on itself. The slab was cut from the crystal at rev-vdW-DF2's lattice (a = 2.711, c = 4.276 Å), and is 6.4 Å thick, with its lowest 50% of atoms held. In rev-vdW-DF2's tests of this slab with Cl, CO and an adatom, a finer k-mesh than the energies' moved an energy of adsorption by up to 0.01 eV (0.5%), a wider cell (where the site was the same) by 0.01 eV (0.6%), and more held layers by 0.07 eV (3.3%), where the percentages are of those energies' mean size.", "method": "Plane-wave PAW DFT in our DFT code. rev-vdW-DF2 made the structures and vibrations, from starts that learned potentials proposed, and r²SCAN+rVV10, optB88-vdW and RPBE are single points on those structures. optB88-vdW is close kin to rev-vdW-DF2, so their agreement shows little. RPBE has no dispersion, so it binds large fragments too weakly, to the slab and to each other. A star marks what is adsorbed. Energies are electronic, with no zero-point energy unless they say so. PET-MAD ran with D3 dispersion. The slab is Ru100, with its lowest 50 atoms held, in a cell of 1.59 nm² by 25 Å, with a dipole correction. Its k-mesh is 2×2 shifted for structures and 3×3 shifted for energies, which are extrapolated from a Gaussian smearing of 0.2 eV. Each energy had a search for lower electronic states. rev-vdW-DF2's also tested for a magnet, and the other methods have spin only where it found one. In a bond or a structure the slab's atoms are marked (s) and the layer's (l), and z is from the slab's highest atom under the layer alone. Atoms count as bonded within 1.22 times the sum of their covalent radii plus 0.1 Å, and hollows of different stacking aren't told apart. Wavenumbers are with the slab held still, so by the reduced mass the stretch of a bond to one of its atoms is too low, by up to about half where that atom is much the lighter. The layer is held still too, so the stretch of a heavy atom's bond to one of its light atoms can be several times too low. The layer's copies are spectators, and whatever the equation names is added to them. Every structure has that same count, which stay whole on the slab but are arranged anew, and its energy is taken against the layer alone, as its own search arranged it, which needn't be the lowest way. What is added can squeeze the spectators into the rest of a small cell, which can cost more than on a wide face at this coverage. Only a metal atom that is added, bare or in a complex, may bond to spectators, and not if one of its ligands is their like. Any other bond to one counts as another species, and so as another step. Whether such a layer would form, or last at a process's temperature, isn't tested here. Each reactant and product is at its lowest found, in a cell of its own with the whole layer. But O3* was sought by landing the free molecule, so a lower form may lie behind a barrier. A path may pass through such a form, and the values still count from the given one.", "the_layer_alone_in_rev-vdW-DF2": {"copies_by_their_bonds": {"C to 1 Ru (×5)": 2}}, "search": "The learned potential PET-MAD began 18 scans and 40 guesses with the bonds half made, and refined the lowest. DFT tried 3 of its lowest paths, and a lower one may exist. Moves between sites, of the spectators too, are taken to be faster than the step.", "known_errors": ["Against 15 barriers of small molecules on Ru, Rh, Ir and NiAl, derived from measurements (three are those of functionals that match molecular beams, one of them RPBE), the mean absolute error was 0.41 eV (46% of the mean size) in rev-vdW-DF2, 0.50 (55%) in r²SCAN+rVV10, 0.35 (39%) in optB88-vdW and 0.16 (18%) in RPBE. On average rev-vdW-DF2 put the 7 from the gas 0.56 eV (77%) too low, the 5 splittings on the surface 0.29 eV (31%) too low and the 3 recombinations 0.28 eV (22%) too high. In rev-vdW-DF2, 29 differences between them of over 0.2 eV (0.87 on average) were 58% off, and 86% had the right sign. So rev-vdW-DF2 missed our pass mark (0.2 eV and 25%, with differences under 50% off and 85% right in sign). RPBE met it. Trends between faces are barely tested. No measured case had a halogen, a precursor or a large ligand, or was on Mo or a silicide.", "That check is of clean faces. Among spectators only two values were checked, water's binding among O on Ru and CO's barrier to burning among O on Rh (with 0.44 of a layer, against the measured 0.5), and the mean absolute error was 0.18 eV (20% of the mean size) in rev-vdW-DF2, 0.33 (37%) in r²SCAN+rVV10, 0.18 (21%) in optB88-vdW and 0.27 (30%) in RPBE. These are too few for a pass.", "A lower arrangement may exist. A fragment that is no step's reactant has seldom had such a start.", "Of 161 random states and tops on covered faces, a search twice as long from another seed found one lower by over 0.1 eV for 29 (18%), by 1.12 eV at most, and only a higher one for 25. It found one for 1 of the 2 that had none.", "In 14 random cases with no spin in the narrower cells, VASP's r²SCAN+rVV10 gave the saddles' heights over their two ends within 0.008 eV of this program's on average (1.0% of their mean size), and 0.04 eV at worst."], "outcome": "On the lowest proposed path DFT found no saddle, and its start relaxed straight to the products. The top is no stationary point: DFT relaxed it with its reacting coordinates held where PET-MAD's path was highest, and with springs on any other bond within the adsorbate that was about to part.", "top_above_the_free_molecule_eV": {"covered": {"rev-vdW-DF2": -3.52, "r²SCAN+rVV10": -3.97, "optB88-vdW": -3.63, "RPBE": -2.09, "range": "1.88 eV, 57% of their mean size (0.45 eV without RPBE)", "signs": "agree"}}, "top_above_the_products_eV": {"covered": {"rev-vdW-DF2": 3.1, "r²SCAN+rVV10": 3.26, "optB88-vdW": 3.14, "RPBE": 3.23, "range": "0.16 eV, 5% of their mean size (0.16 eV without RPBE)"}}, "entrance": "PET-MAD pressed the molecule through the layer onto the slab and lifted it off in several ways, and DFT relaxed only the highest point of the lowest one or two, with the height of its centre held and springs that keep its bonds from stretching far, which can raise it. A point whose layer then moved by over 0.8 Å is passed over, so the easiest way in may be lower. It lay 5.7 Å from the slab, and at -0.59 eV against the free molecule in rev-vdW-DF2. So no clear barrier over the gas was seen, but the potential may hide one further in. The layer moved by up to 0.4 Å in that relaxation, so a point further in may lie higher.", "rates": {"about": "By transition-state theory, at kT/h over the highest in free energy of the top and the two sides, with no tunnelling, diffusion or count of equivalent paths. Where two fragments meet, a constant is per site, and is to be multiplied by both coverages. The adsorbate's atoms vibrate harmonically on a rigid slab, with imaginary modes and those under 50 cm⁻¹ raised to that, which understates the entropy of what is loosely bound. They leave out the layer's own vibrations and the entropy of its arrangements. The reactants apart have no energy here, so no rise to them is counted.", "°C": [200, 300, 400], "backward": {"rev-vdW-DF2_zero_point_change_to_the_top_eV": -0.04, "rev-vdW-DF2_prefactor_over_the_top_at_300_°C_per_s": "1.6e+13", "log10_rate_constant_per_s": {"rev-vdW-DF2": [-19.5, -13.8, -9.7], "r²SCAN+rVV10": [-21.2, -15.2, -10.9], "optB88-vdW": [-19.9, -14.1, -10.0], "RPBE": [-20.9, -14.9, -10.7], "range": [1.7, 1.4, 1.2], "range_without_RPBE": [1.7, 1.4, 1.2]}}}, "in_rev-vdW-DF2": {"apart": {"O*": "O to 3 Ru", "O2*": "O to 1 Ru; O to 2 Ru"}, "along_the_path": {"top": {"eV_against_the_top_on_the_structures_mesh": 0.0, "parting_O1–O2_Å": 1.53, "bonded": "O to 2 Ru; O to 1 Ru (×2)"}, "after": {"eV_against_the_top_on_the_structures_mesh": -2.69, "parting_O1–O2_Å": 3.28, "bonded": "O to 3 Ru; O to 1 Ru (×2)"}}, "at_the_top": {"bonds_to_the_slab_Å": {"O1–Ru(s)": [2.05, 2.31], "O2–Ru(s)": [2.17], "O3–Ru(s)": [2.06]}, "own_bonds_Å": {"O1–O2": 1.53, "O2–O3": 1.43}, "bader_charge_e": -1.11, "bader_charges_e": {"O1": -0.53, "O2": -0.15, "O3": -0.43}, "work_function_eV": {"the_layer_alone": 3.92, "with_it": 3.97}, "wavenumbers_cm-1": "361i 129 163 214 301 397 441 486 680", "to_the_nearest_spectators_Å": ["O1–H(l) 2.60", "O3–H(l) 2.64"], "structure_Å": "O1 0.00 0.00 1.64; O2 -1.16 0.96 1.92; O3 -0.67 2.30 1.93; Ru(s) -0.51 -1.52 -0.02; Ru(s) 0.88 0.69 -0.08; Ru(s) -1.91 0.75 -0.10; Ru(s) -0.54 3.06 0.01; H(l) 2.06 -1.51 2.15; H(l) 1.26 3.14 3.52"}}, "notes": ["O3* has no energy on this layer, as no state was found in which both stay whole, with no bond between them that would count as another species.", "Some of the clean face's values are from a cell of another width."], "doubts": ["Some of these results are doubtful; see the notes after them."], "notes_on_the_results": {"doubts": ["In rev-vdW-DF2 4 of 5 starts of O2* didn't stay as they were. The lowest of those became 2 O*, 3.27 eV below the given state, which may be short-lived."]}, "run_times": ["a search for a fragment's layers with the learned potential PET-MAD (208 atoms): 3,954 s on 16 vCPUs (AMD EPYC).", "anneals by molecular dynamics, and relaxations with a learned potential, and not DFT (136 atoms): 114 s on one shared H100.", "relaxations with a learned potential, and not DFT (136 atoms): 2 s on one shared H100.", "rev-vdW-DF2 relaxation of a slab in our DFT code, 4 runs (136 atoms): 252 to 344 s each on 16 vCPUs (AMD EPYC).", "rev-vdW-DF2 single point on a slab in our DFT code, with a search for lower electronic states, 3 runs (136 to 139 atoms): 80 to 3,290 s each on 16 vCPUs (AMD EPYC, Intel Xeon).", "a search for a fragment's poses with the learned potential PET-MAD (103 atoms): 929 s on 16 vCPUs (AMD EPYC).", "a search for a step's saddles with the learned potential PET-MAD, 2 runs (103 to 139 atoms): 1,444 to 1,641 s each on 16 vCPUs (AMD EPYC, Intel Xeon).", "a search for a fragment's poses among spectators with the learned potential PET-MAD (139 atoms): 1,254 s on 16 vCPUs (AMD EPYC).", "rev-vdW-DF2 search for a saddle and its ends in our DFT code, with the learned potential PET-MAD choosing the steps (139 atoms): 1,547 s on 16 vCPUs (AMD EPYC).", "r²SCAN+rVV10 single point on a slab in our DFT code, with a search for lower electronic states, 2 runs (136 to 139 atoms): 437 to 1,047 s each on 16 vCPUs (AMD EPYC, Intel Xeon).", "optB88-vdW single point on a slab in our DFT code, with a search for lower electronic states, 2 runs (136 to 139 atoms): 120 to 195 s each on 16 vCPUs (AMD EPYC).", "RPBE single point on a slab in our DFT code, with a search for lower electronic states, 2 runs (136 to 139 atoms): 97 to 109 s each on 16 vCPUs (AMD EPYC).", "rev-vdW-DF2 force constants of an adsorbate by finite differences in our DFT code (139 atoms): 671 s on 16 vCPUs (Intel Xeon)."]}